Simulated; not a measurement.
{"formula": "K3ReCl2F6", "space_group": "C2/m", "property": "magnetic ground state among collinear orders", "method": {"name": "r²SCAN", "program": "dft", "known_error": "On insulators without a U in our tests, it told rightly whether a magnet has a net moment or is an antiferromagnet in 124 of 135, missed measured ordered moments by 0.4 μB on average, and gave an order to 9 of 22 that really have none. Its competing phases and elements may have used any of our builds. Put on one zero, their energies agreed within 0.13 meV per atom in nine of ten, but about one magnetic run in fifty ended in another state."}, "notes": ["The moments are spins alone, and a site's is that within a sphere whose radius is about 0.4 of its atom's shortest bond. That holds only a third to three quarters of a 4d or 5d ion's spin.", "A label such as F2 counts that element's sites, in the structure's order.", "The values with spin–orbit coupling rest on a further run, with no atom moved and the spins started along c. All the others leave it out.", "The magnetic orders were compared without spin–orbit coupling, which is strong on Re, and can change which is lowest."], "caution": "Some of these results are doubtful; see the notes after them.", "values": {"magnetic_order": "ferromagnetic", "kind_of_order_is_decided_in_this_method": false, "net_moment_μB_per_formula_unit": 2.0, "magnetisation_T": 0.097, "site_moments_μB": {"Re": 0.91, "F2": 0.04, "F1": 0.1}, "with_spin_orbit": {"sizes_of_spin_moments_μB": {"Re": 0.88}, "net_spin_moment_μB_per_formula_unit": 1.93}, "without_it_on_the_same_k_points": {"sizes_of_spin_moments_μB": {"Re": 0.91}, "net_spin_moment_μB_per_formula_unit": 2.0}, "list_of_orders": [{"order": "parallel spins", "energy_meV_per_magnetic_atom": 0}, {"order": "spins opposed in none of the Re–Re pairs at 4.43 Å, all at 7.87 Å and half at 7.89 Å", "energy_meV_per_magnetic_atom": 0.0}, {"order": "spins opposed in none of the Re–Re pairs at 4.43 Å, none at 7.87 Å and all at 7.89 Å", "energy_meV_per_magnetic_atom": 0.0}, {"order": "spins opposed in all of the Re–Re pairs at 4.43 Å, none at 7.87 Å and none at 7.89 Å", "energy_meV_per_magnetic_atom": 1.3}]}, "structure": {"cell": {"a": 13.736, "b": 7.945, "c": 4.384, "beta": 88.19}, "sites": [["K", "2a", 0, 0, 0], ["K", "4e", 0.25, 0.25, 0], ["Re", "2d", 0, 0.5, 0.5], ["Cl", "4i", 0.1634, 0, 0.4744], ["F", "4i", 0.3823, 0, 0.7544], ["F", "8j", 0.056, 0.3319, 0.738]], "relaxed_in": "r²SCAN", "starting_structure": "a calculated one from the Alexandria database"}, "ground_state": {"method": "r²SCAN", "program": "dft", "energy_above_hull_meV_per_atom": 58}, "notes_on_the_results": {"notes": ["By their coarse meshes of k-points, the list's energies can be several meV off.", "The crystal's relaxation moved far from the starting structure.", "The magnetic order is undecided, since the lowest states are too close to rank with confidence. One of them has opposed spins and no net moment, and the values are for another.", "This is the lowest state found from seven collinear starts. The list's distances and energies, per Re, are from rougher runs with fewer k-points, on the structure to which parallel spins first relaxed. With the two compared states relaxed and with the full k-points, the best other state lies 0.1 meV per Re higher. In the rougher runs, an opposed order at +1.3 meV per Re has a gap in r²SCAN that is 0.16 eV wider than parallel spins'. The list leaves out further states, from +1.3 up.", "Parallel spins gain 13.3 meV per Re by a distortion that changes the crystal's symmetry, to which an opposed order led, and the comparison allows for that.", "The starting and relaxed structures are both distorted forms of one more symmetric crystal, but about different axes of it. The given structure, and any values by direction, are those of one domain of that distortion. A mixture of domains, or warmth, could average the distortion out.", "Without a U, the gap in r²SCAN of a compound with moments on an open d shell can be several times too narrow."]}}